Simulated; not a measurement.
{"formula": "Al2SnTe", "space_group": "I-42d", "property": "second-order optical susceptibility", "method": {"name": "r²SCAN perturbation theory to third order, for the electrons at low frequency with the ions held, on the structure from r²SCAN+rVV10", "program": "The DFT code, with our own scripts for the figures over directions", "known_error": "In our tests on CdTe, ZnGeP₂, GaAs and ZnO, whose gaps in r²SCAN are under 1.5 eV, the largest entries were 1.2, 1.2, 1.35 and 3.2 times those measured with infrared light (ZnO's by Zu et al., arXiv:2304.14532), and a smaller entry was far rougher."}, "notes": ["The response has local fields but no excitons, and keeps r²SCAN's own gap, which is about 1.4 eV on its k-mesh, though a mesh can miss the band edges.", "d is half of χ⁽²⁾, in Voigt's notation with x, y and z along a, b and c. Symmetry, and Kleinman's at low frequency, gives the entries that aren't listed, and all change sign in the inverted crystal.", "A powder's d is Kurtz and Perry's root mean square over orientations, which ignores phase matching. The largest d is a size, without its sign.", "A direction in square brackets is a lattice vector's.", "The values leave out spin–orbit coupling.", "The remaining notes are on the crystal's structure and ground state.", "The gap in r²SCAN+rVV10 is typically 20 to 30% too narrow, by our tests.", "With spin–orbit coupling a gap in r²SCAN+rVV10 is usually too narrow, so it needn't be nearer the real one than the gap without."], "values": {"powder_d_pm_per_V": 88.2, "largest_d_with_pump_and_harmonic_polarised_alike_pm_per_V": 121, "light_polarised_for_that_d": "along [221]", "d_pm_per_V": {"d14": -104}, "refractive_indices_for_light_polarised": {"across c": 3.361, "along c": 3.405}, "miller_ratio_pm_per_V": 0.079}, "structure": {"cell": {"a": 6.21, "c": 12.451}, "sites": [["Al", "8d", 0.2336, 0.25, 0.125], ["Sn", "4a", 0, 0, 0], ["Te", "4b", 0, 0, 0.5]], "relaxed_in": "r²SCAN+rVV10", "starting_structure": "a calculated one from the Alexandria database"}, "ground_state": {"method": "r²SCAN+rVV10", "program": "dft", "energy_above_hull_meV_per_atom": 82, "magnetic_order": "none"}, "notes_on_the_results": {"notes": ["Miller's ratio is the powder's d over the cube of the mean linear susceptibility. The run bounds its own numerical error at 0.03 pm/V in an entry of d."]}, "run_times": {"this_property": ["r²SCAN DFPT Raman tensors and χ⁽²⁾ with their ground state (8 atoms, 4×4×4 k-mesh, 8×8×8 k-mesh for the density and further k-points of its own for the field's response): 4.8 min on 16 vCPUs (AMD EPYC)."]}}